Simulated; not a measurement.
{"formula": "SeBr3Cl", "space_group": "Pmn2_1", "property": "relaxed structure and formation energy", "method": {"name": "r²SCAN+rVV10", "program": "dft", "known_error": "On crystals of molecules or chains in our tests, it missed measured formation enthalpies by 0.07 eV per atom and volumes by 3% on average. Its competing phases and elements may have used any of our builds. Put on one zero, their energies agreed within 0.13 meV per atom in nine of ten, but about one magnetic run in fifty ended in another state."}, "notes": ["The hull is built from a list of measured and predicted phases of these elements, in the same method. Most of those were relaxed by a learned potential and then loosely by DFT, which in a few left the potential's cell as it was.", "A label such as Br1 counts that element's sites, in the structure's order.", "Our list of phases has no other structure of this formula, so none was compared.", "The gap of a halide in r²SCAN+rVV10 is typically 25 to 35% too narrow, by our tests."], "caution": "Some of these results are doubtful; see the notes after them.", "values": {"formation_energy_eV_per_atom": -0.198, "energy_above_hull_meV_per_atom": 49, "cohesive_energy_eV_per_atom": 1.89, "band_gap_eV": 1.69, "gap_is_direct": false, "least_direct_gap_eV": 2.1, "density_g_per_cm3": 3.72, "volume_Å3_per_atom": 31.64, "magnetic_order": "none", "dimensions_of_bonding": 1, "is_polar": true, "nearest_neighbours_Å": {"Se–Cl": 2.21, "Se–Br": 2.4, "Br–Br": 2.86}, "neighbours": {"Se": "1 Cl at 2.21 Å and 3 Br (2 at 2.40 and 1 at 2.93 Å) [SeClBr₂ trigonal pyramid]", "Br1": "2 Br at 2.86 Å and 1 Se at 2.93 Å", "Br2": "1 Se at 2.40 Å and 1 Br at 2.86 Å (Se–Br–Br 172°)", "Cl": "1 Se at 2.21 Å"}, "lowest_mixture_of_other_formulas": [{"formula": "SeBr4", "space_group": "C2/c", "share_of_atoms": 0.75, "formation_energy_eV_per_atom": -0.154, "structure_is_by_analogy": true}, {"formula": "SeCl4", "space_group": "C2/c", "share_of_atoms": 0.25, "formation_energy_eV_per_atom": -0.523, "structure_is_from": "the Materials Project"}], "energy_above_that_mixture_meV_per_atom": 49}, "structure": {"cell": {"a": 8.898, "b": 8.281, "c": 4.295}, "sites": [["Se", "2a", 0, 0.1874, 0], ["Br", "2a", 0, 0.8419, 0.1428], ["Br", "4b", 0.222, 0.1923, 0.3173], ["Cl", "2a", 0, 0.4467, 0.8815]], "relaxed_in": "r²SCAN+rVV10", "before_relaxation": {"source": "a calculated one from the Alexandria database", "space_group": "Pmn2_1", "cell": {"a": 8.322, "b": 8.898, "c": 6.059}, "sites": [["Se", "2a", 0, 0.1652, 0], ["Br", "2a", 0, 0.8363, 0.0346], ["Br", "4b", 0.2285, 0.171, 0.2477], ["Cl", "2a", 0, 0.4057, 0.8981]]}}, "notes_on_the_results": {"notes": ["DFT reaches this structure both by itself and after a learned potential has taken the relaxation's first steps. No distortion of lower symmetry was looked for, except any that an order of spins or orbitals brings, so the crystal may be unstable against one.", "The crystal's relaxation moved far from the starting structure.", "The strongest bonds, judged by their lengths, form chains, and the shortest contact between those is Se–Br at 2.93 Å.", "The formation energy is relative to trigonal Se, solid Br₂ and Cl₂ molecules.", "No moments survive from a start with parallel spins.", "The band gap is indirect, from the zone-boundary point k = (0.5, 0.5, 0.5) to the zone-boundary point k = (0, 0.5, 0). The least direct gap lies at Γ. Here k is in the reciprocal axes of the conventional cell."]}, "run_times": {"relaxation_and_ground_state": ["The learned potential PET-MAD, first guess at the structure, which DFT may not use (10 atoms): 13 s on 4 vCPUs (AMD EPYC).", "r²SCAN+rVV10 single point, 2 runs (10 atoms, 24 k-points, spin-polarised): 19 to 31 s each on 4 vCPUs (Intel Xeon).", "r²SCAN+rVV10 relaxation, 6 runs (10 atoms): from 20 s (24 k-points, 7 steps) to 37 s (32 k-points, 10 steps) on 4 vCPUs (Intel Xeon), summing to 3.0 min.", "r²SCAN+rVV10 relaxation (10 atoms, 126 k-points, 2 steps): 10 s on 16 vCPUs (Intel Xeon).", "r²SCAN+rVV10 single point with band energies (10 atoms, 32 k-points, bands at 68 k-points): 12 s on 16 vCPUs (Intel Xeon).", "r²SCAN+rVV10 single point with band energies (10 atoms, 32 k-points, bands at 30 k-points): 15 s on 4 vCPUs (Intel Xeon).", "Together these used 23 vCPU-minutes."]}}